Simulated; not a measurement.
{"formula": "KNaTl2O2", "space_group": "Cm", "property": "refractive index and optical absorption", "method": {"name": "r²SCAN by independent particles, moved to HSE06's gap, without excitons, local fields, phonons or spin–orbit coupling", "program": "dft", "known_error": "In our tests on 54 crystals with direct gaps over 1.2 eV, it missed the refractive index measured below the gap by 3% on average, while Abbe numbers were about a quarter too high, and absorption near the edge was often only half the measured."}, "notes": ["If p, d or f levels of Tl form a band edge, spin–orbit coupling mixes them, which can brighten a weak or forbidden transition, though not one that parity forbids, and can shrink the spread between polarisations.", "The onsets share the error of HSE06's gap. In our tests on 150 semiconductors to which it gave 1 to 4 eV, HSE06 missed the measured gap by 0.3 eV on average, and was up to about 1 eV too narrow in ionic ones.", "Coordinates of k are in the reciprocal axes of the conventional cell.", "The remaining notes are on the crystal's structure and ground state.", "The gap in r²SCAN is typically 20 to 30% too narrow, by our tests."], "structure": {"cell": {"a": 12.785, "b": 3.559, "c": 6.045, "beta": 105.98}, "sites": [["K", "2a", 0, 0, 0], ["Na", "2a", 0.2846, 0, 0.716], ["Tl", "2a", 0.4852, 0, 0.4943], ["Tl", "2a", 0.7558, 0, 0.1867], ["O", "2a", 0.3717, 0, 0.1157], ["O", "2a", 0.8657, 0, 0.5704]], "relaxed_in": "r²SCAN", "starting_structure": "a calculated one from the Open Quantum Materials Database"}, "values": {"refractive_index_at_long_wavelengths": 2.24, "electronic_permittivity": 5.04, "refractive_index_at_589_nm": 2.49, "refractive_index_at_589_nm_by_polarisation": {"at 7° from c": 2.44, "along b": 2.5, "nearly perpendicular to the bc plane": 2.53}, "birefringence_at_long_wavelengths": 0.073, "birefringence_at_589_nm": 0.093, "abbe_number": null, "onset_of_direct_absorption_at_1_per_μm_eV": 2.37, "onset_above_band_gap_eV": 0.66, "onset_of_direct_absorption_at_10_per_μm_eV": 3.02, "direct_absorption_at_589_nm_per_μm": 0, "efficiency_of_an_ideal_solar_cell_0.5_μm_thick_by_direct_absorption_percent": 9.9}, "ground_state": {"method": "r²SCAN", "program": "dft", "energy_above_hull_meV_per_atom": 17, "magnetic_order": "none"}, "notes_on_the_results": {"notes": ["Every transition is moved up by 0.35 eV, which makes the least direct gap 2.36 eV, as in HSE06. The band gap in HSE06 is 1.71 eV, and without phonons nothing is absorbed between the two.", "The transition across r²SCAN's least direct gap, at a point near k = (1.17, 0, −0.33), is weak: its Kane energy 2|p|²/m is 0.81 eV, as a mean over polarisations. The first transition at that point whose mean Kane energy is 1 eV or more lies 0.54 eV higher.", "Some polarisation reaches 1 per μm at 2.36 eV, and at 2.98 eV all of them do, a spread of 0.63 eV. The first polarisation lies at 28° from a and the last along b, 90° apart.", "Up to 9 eV, the mean ε₂, smoothed by 0.1 eV, has peaks of 7.9 at 3.7 eV, 6.5 at 5.1 eV and 2.7 at 7.8 eV.", "The mean index rises by 0.2680 from 656 to 486 nm, for an Abbe number of 5.6, which doesn't count, since the crystal absorbs at or near those wavelengths.", "Sunlight (AM1.5G) offers 22.3 mA/cm² above the band gap of 1.71 eV, of which a film 500 nm thick on a mirror, with no reflection at its front, absorbs 7.8 by direct transitions. With only the radiative loss of a perfect absorber with that gap, a film's efficiency would be 9.9%. With so indirect a gap a real film also absorbs with a phonon's help, as silicon does, and could be far more efficient."]}, "run_times": {"this_property": ["HSE06 single point with band energies (6 atoms, 135 k-points, bands at 6 k-points): 10 s on 16 vCPUs (AMD EPYC).", "r²SCAN single point with independent-particle optics (6 atoms, 135 k-points, 54 bands, k·p interpolation between the k-points): 17 s on 4 vCPUs (AMD EPYC).", "r²SCAN single point with independent-particle optics (6 atoms, 135 k-points, 1 k-point for the optics, 11 empty bands): 8 s on 4 vCPUs (AMD EPYC).", "Together these used 4.3 vCPU-minutes."]}}